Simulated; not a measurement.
{"material": "amorphous Mg₀.₇Be₀.₃O₁ on 4H-SiC", "family": "amorphous insulators on GaN and silicon carbide", "design": {"channel": "4H-SiC", "host": "Mg", "guest": "Be", "share": 0.3, "nitrogen": 0}, "what": "band alignment of amorphous Mg₀.₇Be₀.₃O₁ on 4H-SiC(0001)", "method": "The line-up is the mean of 10 stacks in r²SCAN, and the insulator's edges are the median of 6 vibrating cells in dielectric-dependent PBE0. All were quenched with the learned potential PET-MAD. The channel's edges are HSE06's, with spin–orbit coupling. The code is our DFT code, but for the channel's lattice and spin–orbit shift and the permittivity, which are VASP's. The interfaces are abrupt, with no interlayer. A stack has a gap if r²SCAN gives it over 0.3 eV at its one k-point. The others are averaged in, and the barriers are unsound if they are the majority. The optical permittivity is from r²SCAN in VASP.", "check_against_measurements": {"summary": "Barriers for holes were compared with 18 photoemission values from three groups, mostly of simple oxides on GaN. A change of insulator within one group's values was 0.63 eV off, against 1.03 eV for predicting no change, but among the metal oxides alone it was hardly better than predicting no change. Barriers for electrons failed the same check (1.6 eV off, no better than no change), and oxynitrides, the interface's own dipole and the other properties are unchecked.", "properties": {"barrier for holes": {"bar": "missed, with an error in a change of 0.63 eV, where 0.5 was allowed and predicting no change gives 1.03", "least_change_taken_as_resolved": "0.65 eV"}}, "failed": {"barrier for electrons": "an error in a change of 1.63 eV, against a bar of 0.50 and 1.60 for predicting no change"}}, "known_limit": "Against 12 measured cases on GaN and SiC, ten of this method's conduction edges were within about 0.8 eV, as often high as low. MgO's was about 3 eV too low, and that of an oxide of Al and Ti 1.5 eV too high. So a change in the barrier for electrons between insulators was no better than predicting none.", "caveats": ["By our own rule, a cell is partly crystallised if its cations' strongest Bragg peak is over half a perfect crystal's. Glassy ones have 0.15 to 0.4 of it, and some lie between.", "The hybrid's gaps of these glasses can miss those of real films by about 2 eV either way. Silica's is 9.9 eV against a measured 8.9 (Afanas'ev and Stesmans, 2000), and MgO's barriers on GaN are 2.3 eV for holes and 0.1 for electrons, against a measured 1.2 and 2.8 (Supardan and colleagues, 2019)."], "why_null": "On GaN, this method put the conduction edge about 3 eV too low for MgO, and 1.5 eV too high for an oxide of Al and Ti, so it gives no barrier for electrons for insulators like those.", "percent_of_stacks_with_a_gap": 100.0, "channel_gap_ev": 3.137, "values": {"electron_barrier_ev": null, "hole_barrier_ev": 2.76, "insulator_gap_ev": 6.318, "density_g_cm3": 2.767, "optical_permittivity": 2.797}, "standard_errors_of_sampling": {"electron_barrier_ev": null, "hole_barrier_ev": 0.091, "insulator_gap_ev": 0.083, "density_g_cm3": 0.019, "optical_permittivity": 0.011}, "partly_crystallised_but_counted_with_the_rest": {"stacks": "0 of 10", "cells_of_the_glass": "0 of 6"}, "definitions": "The barrier for holes is the channel's valence edge less the insulator's, and that for electrons is the insulator's conduction edge less the channel's. By our own rule, the glass's valence edge passes over one filled level for every 20 anions, which in oxides usually puts it 0.2 to 0.7 eV under the highest, and with nitrogen can put it further. Its conduction edge passes over up to as many empty levels that are spread over fewer than ten atoms.", "run_times": ["r²SCAN and HSE06 on the channel's crystal in our DFT code (8 atoms): 8 s on 16 vCPUs (Intel Xeon).", "melt, quench and vibrations of the glass with PET-MAD, 6 runs (140 atoms): 1,816 to 5,240 s each on 4 vCPUs (AMD EPYC, Intel Xeon).", "r²SCAN relaxation of the glass in our DFT code, 6 runs (140 atoms): 173 to 536 s each on 16 vCPUs (AMD EPYC, Intel Xeon).", "levels of the glass in our DFT code, once with HSE06 and twice with dielectric-dependent PBE0, 6 runs (140 atoms): 288 to 560 s each on 16 vCPUs (AMD EPYC, Intel Xeon).", "melt and quench of the insulator on the channel with PET-MAD, 10 runs (308 atoms): 666 to 1,912 s each on 16 vCPUs (AMD EPYC, Intel Xeon).", "r²SCAN relaxation of the stack in our DFT code, 10 runs (404 atoms): 232 to 418 s each on 16 vCPUs (Intel Xeon)."]}